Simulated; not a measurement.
{"formula": "NiPS3", "space_group": "C2/m", "property": "an insulator's band gap by Slater's half-occupation idea, a semilocal stand-in for GW", "method": {"name": "the DFT-1/2 method, starting from the crystal as relaxed in r²SCAN+rVV10", "program": "VASP 6.6.1; Quantum ESPRESSO 7.5 for the free atoms' tabulated potentials", "run_in": "PBEsol-1/2", "in_general": "Ferreira, Marques and Teles's method (2008) adds to PBEsol the change in an atom's potential on losing half an electron, cut off to give the widest gap. It is self-consistent, without spin–orbit coupling. Against Tran and Blaha's measured gaps (2017), ours average 0.3 eV too wide for 32 semiconductors (at worst 1.0), and too narrow for five wide-gap oxides (0.5), seven wide-gap halides (1.0), and copper(I) oxide and halides (0.9). Quantum ESPRESSO's atomic code gives that change in the potential, and VASP the levels. Our own scripts trim the change, add it to the PAW data, choose the shells and radii, and find the band edges.", "caveats": ["The method is poor for magnets. In our tests the gaps of Fe₂O₃, MnO and NiO lay 0.6, 1.6 and 3.3 eV under the measured ones, Cr₂O₃'s wasn't widened, and CoO's and EuO's stayed closed. Both spins have the same correction here, but Doumont, Tran and Blaha (2019) did little better on the first five with one that depends on the spin. It can also err the other way: ferromagnetic GdN got a least direct gap of 1.9 eV, for a measured optical gap of 0.9 (Trodahl et al., 2007).", "Its base functional and its rule for d shells were kept here partly because the alternatives overshot measured gaps further, and this crystal may have been among those compared."]}, "notes": ["The method is poor for magnets. In our tests the gaps of Fe₂O₃, MnO and NiO lay 0.6, 1.6 and 3.3 eV under the measured ones, Cr₂O₃'s wasn't widened, and CoO's and EuO's stayed closed. Both spins have the same correction here, but Doumont, Tran and Blaha (2019) did little better on the first five with one that depends on the spin. It can also err the other way: ferromagnetic GdN got a least direct gap of 1.9 eV, for a measured optical gap of 0.9 (Trodahl et al., 2007)."], "caution": "Some of these results are doubtful; see the notes after them.", "structure": {"cell": {"a": 5.806, "b": 10.053, "c": 6.628, "beta": 106.88}, "sites": [["Ni", "4g", 0, 0.1666, 0], ["P", "4i", 0.4424, 0, 0.8295], ["S", "4i", 0.2384, 0, 0.241], ["S", "8j", 0.2516, 0.3287, 0.2403]], "relaxed_in": "r²SCAN+rVV10", "starting_structure": "a calculated one from the Materials Project"}, "values": {"band_gap_in_PBEsol-1/2_in_eV": 1.05, "excess_of_the_least_direct_gap_over_the_band_gap_in_PBEsol-1/2_in_eV": 0.09}, "notes_on_the_results": {"notes": ["Band gap in PBEsol-1/2, by VASP, on the structure and in the magnetic order that r²SCAN+rVV10 gave: 1.05 eV, indirect. The least direct gap is 1.15 eV. That is in the zone of the magnetic cell, which is twice as large as the crystal's primitive cell and folds its bands. It began from free atoms with the ground state's moments, so a shell that has a choice of orbitals may have filled others than the ground state's.", "In plain PBEsol, the valence top's projection on the atoms' orbitals is 47% Ni d and 46% S p. Half an electron was taken from S 3p.", "The radii were scanned on a coarser k-mesh, where plain PBEsol gives a gap of 0.52 eV. With S 3p's potential cut off at 1.42, 1.67 and 1.95 Å, the gap is 1.01, 1.08 and 1.00 eV, against 0.52 without it, so 1.66 Å was taken, at the peak of a curve through those. With Ni 3d's potential cut off at 0.44, 0.51 and 0.60 Å, the gap is 1.04, 1.01 and 0.97 eV, against 1.08 without it, so it was left out.", "With the correction, the projection is 73% Ni d and 24% S p at the valence top, and 78% Ni d and 13% S p at the conduction bottom. Both edges have much Ni d in them. The correction lowers all of a shell's orbitals alike, so the method is unreliable for such a gap.", "Band gap in r²SCAN+rVV10 itself, by our DFT code in the ground state: 1.54 eV, indirect.", "Moments within atomic spheres in PBEsol-1/2: Ni 1.42 μB (r²SCAN+rVV10 has 1.39)."], "on_the_method": {"caveats": ["The least direct gap is 1.15 eV. That is in the zone of the magnetic cell, which is twice as large as the crystal's primitive cell and folds its bands. It began from free atoms with the ground state's moments, so a shell that has a choice of orbitals may have filled others than the ground state's.", "With the correction, the projection is 73% Ni d and 24% S p at the valence top, and 78% Ni d and 13% S p at the conduction bottom. Both edges have much Ni d in them. The correction lowers all of a shell's orbitals alike, so the method is unreliable for such a gap."]}}, "run_times": {"this_calculation": ["VASP, PBEsol-1/2 ground state and band-edge search, with the coarser runs that choose the correction (20 atoms, 24 k-points, spin-polarised): 57 min on 16 vCPUs (AMD EPYC)."]}}